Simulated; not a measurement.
{"formula": "BaSi2O5", "space_group": "Pnma", "property": "point defect", "of": {"defect": "K on Ba's site"}, "method": {"name": "r²SCAN supercell at one k-point, searched from several starting structures in PBEsol, corrected for its size, and set against HSE06's band edges", "program": "VASP 6.6.1, with our DFT code for the band edges and the permittivity, and pydefect 0.10.1 for the correction", "known_error": "Twenty-four acceptors' levels were 0.26 eV from measured ones on average, and mostly too deep, and localised holes were up to 0.8 eV too deep; formation energies were 0.5 eV off for Schottky and Frenkel pairs, nearly all in halides, and a like calculation of neutral oxygen vacancies was 0.8 eV off."}, "notes": ["Charges from +1 to −1 were calculated, in a supercell of 128 atoms whose images lie 12.0 Å apart. There, at one mean-value k-point, away from Γ, VASP relaxed six defect structures with PBEsol, and then, with r²SCAN, the best at each charge that the defect held. A relaxation stops, often at its first step in the second functional, once it is predicted to gain under 4 meV more in the first or 8 meV in the second, and that gain is counted. One that runs out of steps may have up to 50 meV left. The size correction (after Kumagai and Oba) uses a static permittivity of 6.4 to 8.4 by axis.", "The remaining notes are on the crystal's structure and ground state.", "The gap in r²SCAN is typically 20 to 30% too narrow, by our tests."], "caution": "Some of these results are doubtful; see the notes after them.", "structure": {"cell": {"a": 13.56, "b": 7.699, "c": 4.632}, "sites": [["Ba", "4c", 0.0437, 0.25, 0.2155], ["Si", "8d", 0.1834, 0.5481, 0.6378], ["O", "4c", 0.3383, 0.25, 0.0446], ["O", "8d", 0.0865, 0.0374, 0.7618], ["O", "8d", 0.219, 0.0541, 0.3458]], "relaxed_in": "r²SCAN", "starting_structure": "a measured one from the Crystallography Open Database"}, "values": {"host_band_gap_eV": 6.6, "stable_charges": [0, -1], "further_charges_may_be_stable": true, "transition_levels": [{"charges": "0/-1", "above_valence_band_eV": 1.82, "below_conduction_band_eV": 4.78, "kind": "hole localised at the defect"}], "formation_energy_with_fermi_level_at_valence_band_top_eV": {"0": 1.58, "-1": 3.4}, "formation_energy_with_fermi_level_in_mid_gap_eV": 0.1, "growth_for_these_energies": {"favours_the_defect": "most", "chemical_potentials_from_elements_at_0_K_eV": {"K": -2.57, "Ba": -5.95}, "in_equilibrium_with": ["O₂ gas at 1000 K and 1 bar", "solid K₂Si₄O₉ from the Materials Project"]}, "unpaired_electrons": {"0": 1, "-1": 0}, "capture_of_a_carrier": {"charge_before": 0, "captures": "electron", "zero_phonon_line_eV": 4.78, "relaxation_energy_eV": 1.45, "mean_phonon_energy_meV": 80, "huang_rhys_factor": null, "classical_barrier_to_nonradiative_capture_eV": 1.91, "emission_peak_if_radiative_eV": 3.33, "emission_width_at_300_K_eV": 0.84}}, "ground_state": {"method": "r²SCAN", "program": "our DFT code", "energy_above_hull_meV_per_atom": 0, "magnetic_order": "none"}, "notes_on_the_results": {"notes": ["Aligned by the mean electrostatic potential, HSE06's valence-band top lies 0.82 eV below r²SCAN's, and its conduction-band bottom 0.31 eV above r²SCAN's, whose gap is 5.47 eV with the supercell's settings. Unless it is said below, a deep level stays put while those edges move, so its depth changes by that edge's shift.", "At the level (0/−1) the hole is localised on a single O (one with 2 Ba, 1 K and 1 Si neighbours). Its energy is taken from the orbital that it empties, in the distorted cell with that orbital filled, since r²SCAN would spread it out, and moves with the valence-band top from r²SCAN to HSE06. It isn't known whether the defect can turn positive, since no starting structure put a second hole into the first one's distortion.", "At a charge of −1, it has 9 O at 2.78 to 3.30 Å, where Ba had 9 O at 2.73 to 3.07 Å. At a charge of 0 the defect has the localised hole. 85% of its orbital is on one O. The O's bond to Si, of 1.57 Å, lengthens by 0.08 Å, its 2 bonds to Ba, of 2.68 to 2.95 Å, lengthen by between 0.20 and 0.27 Å, and its bond to K, of 2.97 Å, lengthens by 0.14 Å.", "At a charge of 0 the defect can capture an electron from the conduction-band bottom, which frees 4.78 eV. The atoms then move, by 4.3 amu^½ Å in mass-weighted distance, and give 1.45 eV to phonons, so the emission peaks at 3.33 eV. Of that relaxation, 0.37 eV is the correction for the cell's size, mostly for the ions' polarisation beyond it. The motion and its forces are only those within the cell. By the forces that set off that motion, the phonons' mean energy is 80 meV, and so the Huang–Rhys factor is 18. That makes the band 0.80 eV wide at half its height in the cold, and 0.84 eV at 300 K. The two states' parabolas cross 1.9 eV up, which is the classical barrier to capture without light. Any error in HSE06's gap passes into these energies. Stiff modes rule the phonons' mean energy, and far softer ones the atoms' motion, so that Huang–Rhys factor can't be trusted. In our tests in GaN, this method's emission peaks were 0.15 to 0.9 eV too low.", "By this method a hole also traps itself in the perfect crystal, by 1.07 eV, so no more than the rest of its depth binds it to the defect.", "O₂ is taken as no richer than at 1000 K and 1 bar, and all else is at 0 K. With the Fermi level less than 3.21 eV below the conduction-band bottom its energy is below zero, so it would form until it had pushed the Fermi level back.", "Only the nearest neighbours are listed, so longer bonds may be left out. HSE06 often makes so wide a gap too narrow, by a few tenths of an eV or, in the widest, by over 2 eV, so levels may lie further from one edge or both than is given, and one just inside the true gap may be missed. The edges' error also passes into the formation energies of charged states, and of those with a shallow or localised carrier."]}, "run_times": {"this_property": ["Our DFT code, r²SCAN single point (32 atoms, 24 k-points): 16 s on 4 vCPUs (AMD EPYC).", "Our DFT code, HSE06 single point with band energies (32 atoms, 18 k-points, bands at 1 k-point): 2.4 min on 16 vCPUs (AMD EPYC).", "Our DFT code, r²SCAN single point with band energies (32 atoms, 48 k-points, bands at 4 k-points): 11 s on 16 vCPUs (AMD EPYC).", "Our DFT code, r²SCAN DFPT Γ-point phonons, permittivity and Born charges with their ground state (32 atoms, 24 k-points, further k-points of its own for the field's response): 73 s on 16 vCPUs (AMD EPYC).", "pydefect, finite-size charge corrections, 14 runs: 2 to 4 s each on 4 vCPUs, summing to 43 s.", "Its runs, timed or not, include those on the perfect crystal, and any on an element, but not those behind its hull of competing phases."]}}